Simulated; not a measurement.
{"molecule": "Ti(CH2Ph)Cl3", "what": "The cross section and rate for the ionisation of (benzyl)trichlorotitanium by electrons, with its polarisability, in the gas", "formula": "C7H7Cl3Ti", "ligands": {"CH2Ph": "benzyl"}, "about": "Each species is calculated as one molecule in vacuum, in its lowest form found. Molecules are chosen to fill series, and some have never been made.", "series": ["The ions of M(CH2Ph)Cl3, in the gas", "The ions of TiCl3X, in the gas"], "method": {"structure": "The lowest form found of the neutral, a singlet, from starts that the learned potential OrbMol-v2 proposed. It was relaxed in ωB97X-D3(BJ), in PySCF.", "cross_section": "The binary-encounter-Bethe (BEB) model of Kim and Rudd (Phys. Rev. A 50, 3954), a formula with no fitted constant, on the binding and kinetic energies of Hartree–Fock orbitals from PySCF 2.15.1. Those are in def2-TZVP. The level with the largest share (97%) of the orbital that ωB97X-D3(BJ)'s ion lacks is moved to ωB97M-V's vertical ionisation energy, as is any that lies above that, and the others keep Hartree–Fock's energies, which are often too deep. The rates depend strongly on those levels, so they're rougher than the peak. It's the total over all the ions that a collision gives, but leaves out excitation followed by autoionisation. Orbitals of like energies are listed together. Atoms beyond Ne have that basis uncontracted, and SBKJC core potentials, after Huo and Kim (Chem. Phys. Lett. 319, 576). Ionisation from those cores is left out.", "on_G₀W₀'s_levels": "The same sum, on ωB97X-D3(BJ)'s orbitals in that basis, with their binding energies from PySCF's G₀W₀ (density-fitted, by analytic continuation), and with no level moved. Each estimates a band of the photoelectron spectrum, without spin–orbit coupling, though beyond about 20 eV a real band often breaks up into satellites. Levels that DFT puts deeper than 40 eV only keep DFT's energies, and are marked so. A level's make-up is Löwdin's, in the free atoms' orbitals.", "dipole_and_polarisability": "ωB97M-V without its VV10 term, in PySCF, with all electrons in x2c-TZVPPall and diffuse functions. The polarisability is the electronic part alone, from the dipole in small static fields."}, "checks_against_measurements": ["On 1 measured peak cross section of a transition metal's compound, BEB on Hartree–Fock's levels is off by 0.30 Å² (2.0%), but that is too few to judge. BEB on G₀W₀'s levels is off by 9.7%.", "The rates, and the cross sections away from the peak, aren't checked.", "On 23 measured first photoelectron bands of transition metals' compounds (mostly closed shells), G₀W₀ is off by a mean of 0.25 eV (2.6%) and at most 0.7 eV, which passes the limit of 5% that was set beforehand. Their deeper levels aren't checked.", "On 16 measured polarisabilities (of hydrides, halides, three metallocenes and OsO4), ωB97M-V is off by a mean of 0.31 Å³ (3.6%), which passes the limit of 6% that was set beforehand, as do its trends. It had no case like this one, so this counts as unchecked."], "vertical_ionisation_energy_eV": {"ωB97M-V": 8.57, "PBE0-D3(BJ)": 8.43, "r²SCAN-D4": 8.3, "B2GP-PLYP-D3(BJ)": 8.56}, "Hartree–Fock_orbitals_[binding_eV,kinetic_eV,electrons]": [[9.0, 35.9, 2, "moved to the ionisation energy"], [9.6, 28.2, 2], [12.3, 24.0, 2], [12.5, 34.5, 2], [12.8, 25.3, 4], [13.3, 27.3, 2], [13.5, 23.2, 4], [13.9, 35.4, 4], [14.2, 31.5, 4], [14.6, 30.8, 2], [14.9, 24.3, 2], [15.7, 32.1, 2], [16.3, 32.8, 4], [17.8, 34.5, 4], [19.3, 26.7, 2], [22.1, 38.6, 2], [22.9, 38.1, 2], [25.6, 39.8, 2], [28.0, 42.1, 2], [28.9, 39.7, 2], [29.4, 16.3, 6], [31.9, 39.0, 2], [53.7, 66.2, 6], [84.1, 37.6, 2], [306.2, 435.9, 14]], "BEB_cross_section_Å²": {"10 eV": 0.327, "12 eV": 1.01, "15 eV": 3.29, "20 eV": 9.16, "30 eV": 17.5, "50 eV": 24.6, "70 eV": 26.2, "100 eV": 25.5, "200 eV": 20.2, "500 eV": 11.9, "1000 eV": 7.19}, "its_peak": {"eV": 74, "Å²": 26.2}, "BEB_rate_coefficient_for_Maxwellian_electrons_m³_per_s": {"kT = 2 eV": {"value": 6.4e-16, "with_the_methods'_highest_and_lowest_ionisation_energies": [6.4e-16, 6.9e-16]}, "kT = 3 eV": {"value": 5e-15, "with_the_methods'_highest_and_lowest_ionisation_energies": [5e-15, 5.2e-15]}, "kT = 5 eV": {"value": 3.3e-14, "with_the_methods'_highest_and_lowest_ionisation_energies": [3.3e-14, 3.4e-14]}, "kT = 10 eV": {"value": 1.8e-13, "with_the_methods'_highest_and_lowest_ionisation_energies": [1.8e-13, 1.8e-13]}}, "on_G₀W₀'s_levels": {"G₀W₀_levels_[binding_eV,kinetic_eV,electrons,make-up]": [[8.7, 40.4, 2, "80% C 2p"], [9.5, 30.3, 2, "96% C 2p"], [11.3, 36.2, 2, "65% C 2p, 21% Cl 3p"], [11.5, 24.4, 2, "99% Cl 3p"], [11.8, 27.4, 4, "78% Cl 3p"], [12.2, 28.7, 2, "65% Cl 3p, 24% C 2p"], [12.5, 25.3, 4, "84% Cl 3p"], [12.6, 35.0, 4, "54% C 2p, 21% Cl 3p"], [12.9, 34.7, 4, "78% Cl 3p"], [13.3, 29.0, 2, "75% Cl 3p"], [13.4, 26.4, 2, "79% C 2p"], [14.1, 33.5, 2, "66% C 2p, 27% H 1s"], [14.6, 33.3, 4, "74% C 2p, 20% H 1s"], [15.9, 34.9, 4, "64% C 2p, 22% H 1s"], [17.3, 27.4, 2, "62% C 2p, 26% H 1s"], [19.3, 38.9, 2, "51% C 2p, 28% C 2s"], [20.0, 38.6, 2, "53% C 2p, 29% C 2s"], [21.9, 40.8, 2, "47% C 2s, 29% C 2p"], [23.8, 42.9, 2, "59% C 2s, 27% C 2p"], [24.4, 40.8, 2, "59% C 2s, 25% C 2p"], [24.5, 16.4, 6, "90% Cl 3s"], [26.8, 39.5, 2, "73% C 2s"], [46.2, 65.2, 6, "98% Ti 3p", "DFT's"], [71.5, 37.0, 2, "97% Ti 3s", "DFT's"], [280.1, 435.4, 14, "99% C 1s", "DFT's"]], "BEB_cross_section_Å²": {"10 eV": 0.295, "12 eV": 1.09, "15 eV": 4.78, "20 eV": 11.8, "30 eV": 21.4, "50 eV": 28.9, "70 eV": 30.3, "100 eV": 29.3, "200 eV": 23.0, "500 eV": 13.3, "1000 eV": 8.06}, "its_peak": {"eV": 71, "Å²": 30.3}, "BEB_rate_coefficient_for_Maxwellian_electrons_m³_per_s": {"kT = 2 eV": 7.9e-16, "kT = 3 eV": 6.4e-15, "kT = 5 eV": 4.2e-14, "kT = 10 eV": 2.2e-13}, "agreement": "Its first level, at 8.68 eV, is 1% above ωB97M-V's vertical ionisation energy. Its peak is 16% above that on Hartree–Fock's levels, and its rate at kT = 3 eV is 29% above theirs."}, "in_ωB97M-V": {"dipole_moment_D": 2.47, "mean_polarisability_Å³": 24.7}, "atoms_in_ωB97X-D3(BJ)_Å": "Ti 0.000 0.000 0.000; C 2.779 -2.207 -0.210; C 3.945 -2.506 0.493; C 3.874 -2.934 1.820; C 2.628 -3.061 2.440; C 1.463 -2.762 1.736; C 1.520 -2.336 0.399; C 0.269 -1.981 -0.344; H 2.842 -1.865 -1.247; H 4.916 -2.401 0.001; H 4.789 -3.166 2.373; H 2.564 -3.394 3.479; H 0.491 -2.856 2.229; H 0.347 -2.100 -1.437; H -0.633 -2.492 0.027; Cl -0.289 0.276 2.145; Cl -1.849 0.400 -1.072; Cl 1.664 1.066 -0.925", "run_times": ["ωB97X-D3(BJ) relaxations of a neutral species, with its vibrations, and its single points in four functionals and with spin–orbit coupling, and its ions at that structure, its Hartree–Fock orbitals and its dipole in small fields, in PySCF (18 atoms): 1,287 s on 16 vCPUs (Intel Xeon).", "ωB97X-D3(BJ) single points of a neutral and its cation, with the neutral's Hartree–Fock orbitals and G0W0 levels, in PySCF (18 atoms): 372 s on 16 vCPUs (AMD EPYC)."]}